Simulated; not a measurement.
{"formula": "PaCu4Ag", "space_group": "F-43m", "property": "spin–orbit splittings at the band edges", "method": {"name": "r²SCAN with spin–orbit coupling", "program": "dft", "known_error": "In our tests on 11 semiconductors with no atom heavier than tellurium, r²SCAN's split-off energies were typically 5% under the measured ones (in Carrier and Wei, arXiv:cond-mat/0403409), while its gaps are usually too narrow, and its spin splittings have had only one test against measurement (Sakano et al., arXiv:1205.3005)."}, "notes": ["The bands, and so the gap, were made self-consistent with spin–orbit coupling, with no atom moved.", "Coordinates of k are in the reciprocal axes of the conventional cell.", "The remaining notes are on the crystal's structure and ground state.", "Few compounds of Pa have been made, so a missing competing phase is likelier than usual.", "The ground state's two gaps alone don't show whether spin–orbit coupling has inverted the bands.", "In an intermetallic compound, boride, carbide or silicide of a transition metal, the gap in r²SCAN can be too wide as well as too narrow.", "With spin–orbit coupling a gap in r²SCAN is usually too narrow, unless the bands are inverted, so it needn't be nearer the real one than the gap without."], "caution": "Some of these results are doubtful; see the notes after them.", "values": {"r²SCAN_gap_without_the_coupling_eV": 0.43, "r²SCAN_gap_with_the_coupling_eV": 0.2, "valence_top_at": "W", "conduction_bottom_at": "near k = (0.21, 0.21, 0)", "valence_spin_splitting_meV": 150, "conduction_spin_splitting_meV": 20}, "structure": {"cell": {"a": 7.1}, "sites": [["Pa", "4a", 0, 0, 0], ["Cu", "16e", 0.6236, 0.6236, 0.6236], ["Ag", "4c", 0.25, 0.25, 0.25]], "relaxed_in": "r²SCAN", "starting_structure": "a calculated one from the Open Quantum Materials Database"}, "ground_state": {"method": "r²SCAN", "program": "dft", "energy_above_hull_meV_per_atom": 0, "magnetic_order": "none"}, "notes_on_the_results": {"notes": ["In so narrow a gap the coupling may have inverted the bands, which this calculation doesn't check.", "Without the coupling, neither edge is a threefold level that lies clear of the other bands, so no split-off energy is given.", "Spins at the valence edge: the band's two branches lie 148 meV apart. The edge is a valley away from the k-points at which time reversal makes them meet, so it has no linear coefficient. Of such points the band comes nearest to the edge at X, 166 meV lower, near which its branches part by 2αk, with α of 0.35 eV Å across [1 0 0] and next to nothing along it.", "Spins at the conduction edge: the band's two branches lie 20 meV apart. The edge is a valley away from the k-points at which time reversal makes them meet, so it has no linear coefficient."]}, "run_times": {"this_property": ["r²SCAN+SOC single point with band energies (6 atoms, 6×6×6 k-mesh, with a search for the band edges over many further k-points): 19 s on 16 vCPUs (Intel Xeon)."]}}